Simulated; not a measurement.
{"subject": "Segregation of Cl in place of Ru to the metastable form of the coincidence interface of RuAl(110) with O-terminated α-quartz SiO2(0001)", "series": ["Guests in place of Ru at the metastable form of the coincidence interface of RuAl(110) with O-terminated α-quartz SiO2(0001), in which the guest changes", "Cl in place of Ru at the interfaces of RuAl (CsCl type), in which the other material or the faces that meet changes"], "method": "Plane-wave PAW r²SCAN, at a cutoff of 540 eV, with no spin–orbit coupling, zero-point energy or entropy. The periodic cell has 234 sites and one guest for every 1.26 nm² of the interface, 8.4 Å from its images. Its size is fixed, and its second interface, whose atoms are held, is 13.8 Å away across the RuAl. The learned potential PET-MAD proposed forms at the interface from 67 starts. r²SCAN relaxed 9 of those forms, mostly the likeliest to be lowest. The perfect crystal, in a cell of 128 sites, was searched likewise. Throughout, the perfect crystal included, the guest replaces one Ru atom. It may prefer another sort of site, which isn't compared here. A guest beside a vacancy wasn't tried, and a large one may lie lower there. Nor was it tried on the sites of the SiO2 or inside that, where it may lie lower. Relaxations ran to 0.015 eV/Å, looser than the program's default, on 3 k-points with a Gaussian smearing of 0.25 eV. Each energy is a single point on 19 k-points, at a smearing of 0.15 eV, with a search for lower electronic states, extrapolated to no smearing. In those the program solves a few k-points and interpolates to the rest, which isn't its default, and the search's trials take a coarser mesh. The other cells' meshes are about as dense. The other methods are such single points on r²SCAN's lowest structures, scaled to their own volume of RuAl: PBEsol (510 eV, lengths × 0.9975) and RPBE (510 eV, lengths × 1.0131). Neighbours are an element's atoms up to 1.25 times as far as its nearest. A segregation energy is a form's energy less that of the guest's lowest form in the perfect crystal, so a negative one means that the interface binds it. Whether the guest would dissolve or precipitate isn't tested.", "known_errors": "In our tests on 6 cases at interfaces, twice the area moved the lowest segregation energy by 0.04 eV on average (8% of the mean size, and at most 0.11 eV), and the change in the work of separation by 0.07 eV on average (8% of the mean size, and at most 0.18 eV). Harder searches on other potentials found a form over 0.05 eV lower, in the bulk or at the interface, in none of 20 random cases, and on the faces in 4 of 20. None of those tests had a compound wire or SiO2. ", "lab_check": "Too few measurements could be compared to pass or fail our segregation energies at interfaces. Against the only one, a loosely measured enthalpy at Al's interface with Al₂O₃, r²SCAN bound the guest too weakly, by 57% of the measured size.", "clean_interface": {"method": "r²SCAN", "surface_cells_of_wire_and_partner": [10, 6], "angle_between_their_shortest_lattice_vectors_deg": 0.0, "wire_strain_percent": 0, "partner_principal_strains_percent": [1.1, -1.0], "wire_thickness_A": 13.8, "partner_thickness_A": 10.8, "wire_atoms_in_a_full_layer": 20, "wire_atoms_added_at_the_interface": 12, "wires_outer_layers": [{"atoms": 12, "spacing_from_the_partners_first_layer_A": 1.1}], "pairs_across_the_interface": {"Al-O": {"shortest_A": 1.73, "within_2.24_A": {"pairs_per_nm2": 11.9, "mean_A": 1.87}}, "Al-Si": {"shortest_A": 2.62, "within_2.78_A": {"pairs_per_nm2": 0.8, "mean_A": 2.62}}, "Ru-O": {"shortest_A": 2.02, "within_2.54_A": {"pairs_per_nm2": 5.6, "mean_A": 2.19}}, "Ru-Si": {"shortest_A": 2.67, "within_3.08_A": {"pairs_per_nm2": 1.6, "mean_A": 2.83}}}, "work_of_separation_J_m2": 5.75, "parted_face": "The faces keep the interface's own arrangement or number of atoms, so they aren't both perfect.", "work_of_adhesion_against_a_perfect_face_J_m2": 5.1, "work_of_parting_one_layer_within_the_wire_J_m2": 2.83, "bonds_that_the_partners_bare_face_formed_A": {"O-O": [1.45, 1.61, 1.61, 1.62, 1.62]}, "partner": "Every layer of it has distorted, by 0.16 to 1.11 Å.", "doubts": ["Some of these results are doubtful; see the notes after them."], "found_by": "learned potentials' searches over translations and the number of the wire's formula units, with the lowest forms relaxed in r²SCAN. The orientation and termination were chosen, and the interface was kept sharp.", "antisites": "The clean interface already has Ru on sites of the crystal's Al (0.5 to 2.6 Å from the plane). Sites here are named by their atoms in the clean cell. So a guest or vacancy in such an atom's place is really on the other sublattice, and its binding includes that antisite's removal, while the other element in its place restores the crystal's order.", "notes_on_the_results": {"doubts": ["It has an electronic state 0.21 eV a cell below the one in which it was relaxed."]}}, "doubts": ["Some of these results are doubtful; see the notes after them."], "in_the_perfect_crystal": [{"form": "in place of Ru", "r²SCAN": {"site_without_the_guest": {"neighbours": "8 Al at a mean 2.58 Å and 6 Ru at a mean 2.98 Å", "Voronoi_volume_A3": 13.3}, "guest_off_that_site_A": 0.55, "guest_to_neighbours_A": {"Al": [2.36, 2.66, 2.66, 2.67, 2.94], "Ru": [2.63, 2.65, 2.65]}, "guest_Voronoi_volume_A3": 14.9, "largest_move_of_the_host_A": 0.32, "guest_Bader_charge_e": -0.89}}], "at_the_interface": [{"form": "in place of Ru, 0.7 Å from the plane", "such_places_per_nm2": 0.79, "note": "The guest has parted from the site that it emptied or the atom that it pushed out, so this is two defects.", "r²SCAN": {"site_without_the_guest": {"neighbours": "2 O at a mean 2.29 Å, 2 Ru at a mean 2.50 Å, 5 Al at a mean 2.72 Å and 1 Si at a mean 2.67 Å", "Voronoi_volume_A3": 13.7}, "guest_off_that_site_A": 3.46, "guest_to_neighbours_A": {"Ru": [2.39, 2.4], "Al": [2.58, 2.88, 3.0], "O": [3.01, 3.1, 3.14, 3.14, 3.17, 3.27, 3.65], "Si": [3.19, 3.56]}, "guest_Voronoi_volume_A3": 18.4, "largest_move_of_the_host_A": 0.71, "guest_Bader_charge_e": -0.62, "segregation_energy_eV": -5.38}}, {"form": "in place of Ru, 0.2 Å from the plane, towards the SiO2", "such_places_per_nm2": 0.79, "r²SCAN": {"site_without_the_guest": {"neighbours": "1 O at a mean 2.17 Å, 4 Ru at a mean 2.65 Å and 4 Al at a mean 2.80 Å", "Voronoi_volume_A3": 15.6}, "guest_off_that_site_A": 1.24, "guest_to_neighbours_A": {"Ru": [2.38, 2.43], "Al": [2.83, 3.48], "O": [2.9, 2.93, 2.96, 2.97, 3.06], "Si": [3.23, 3.32, 4.02]}, "guest_Voronoi_volume_A3": 19.8, "largest_move_of_the_host_A": 0.4, "guest_Bader_charge_e": -0.54, "segregation_energy_eV": -4.7}}, {"form": "in place of Ru, 0.2 Å from the plane (the roomiest site)", "such_places_per_nm2": 0.79, "r²SCAN": {"site_without_the_guest": {"neighbours": "1 O at a mean 2.20 Å, 4 Ru at a mean 2.50 Å and 3 Al at a mean 2.84 Å", "Voronoi_volume_A3": 16.4}, "guest_off_that_site_A": 1.43, "guest_to_neighbours_A": {"Ru": [2.38, 2.39], "Al": [2.51], "O": [2.83, 2.93, 3.09, 3.15, 3.22, 3.38, 3.53], "Si": [3.16, 3.35, 3.72]}, "guest_Voronoi_volume_A3": 19.1, "largest_move_of_the_host_A": 0.7, "guest_Bader_charge_e": -0.61, "segregation_energy_eV": -4.61}}, {"form": "off its site, 0.3 Å from the plane, with one Ru site left empty 1.6 Å away", "such_places_per_nm2": 0.79, "r²SCAN": {"site_without_the_guest": {"neighbours": "2 O at a mean 2.29 Å, 2 Ru at a mean 2.50 Å, 5 Al at a mean 2.72 Å and 1 Si at a mean 2.67 Å", "Voronoi_volume_A3": 13.7}, "guest_off_that_site_A": 1.61, "guest_to_neighbours_A": {"Al": [2.28, 2.52], "Ru": [2.43, 2.98], "O": [2.77, 2.85, 2.9, 3.13, 3.23, 3.26], "Si": [2.99, 3.5]}, "guest_Voronoi_volume_A3": 17.2, "largest_move_of_the_host_A": 0.85, "guest_Bader_charge_e": -0.77, "segregation_energy_eV": -4.36}}, {"form": "in place of Ru, on the plane", "such_places_per_nm2": 0.79, "r²SCAN": {"site_without_the_guest": {"neighbours": "2 O at a mean 2.17 Å and 4 Ru at a mean 2.54 Å", "Voronoi_volume_A3": 14.7}, "guest_off_that_site_A": 1.34, "guest_to_neighbours_A": {"Al": [2.26], "Ru": [2.43, 2.44], "O": [2.89, 3.0, 3.01, 3.1, 3.28, 3.32, 3.37, 3.5]}, "guest_Voronoi_volume_A3": 18.4, "largest_move_of_the_host_A": 0.58, "guest_Bader_charge_e": -0.7, "segregation_energy_eV": -4.22}}, {"form": "off its site, 1.0 Å from the plane, with one Ru site left empty 1.9 Å away", "such_places_per_nm2": 0.79, "r²SCAN": {"site_without_the_guest": {"neighbours": "7 Al at a mean 2.59 Å and 4 Ru at a mean 2.99 Å", "Voronoi_volume_A3": 16.3}, "guest_off_that_site_A": 1.93, "guest_to_neighbours_A": {"Al": [2.39, 2.67], "Ru": [2.51], "O": [2.99, 3.22, 3.34, 3.34, 3.41, 3.42, 3.65], "Si": [3.28, 3.87]}, "guest_Voronoi_volume_A3": 21.2, "largest_move_of_the_host_A": 0.62, "guest_Bader_charge_e": -0.82, "segregation_energy_eV": -4.05}}, {"form": "off its site, 0.3 Å from the plane, towards the SiO2, with one Ru site left empty 1.6 Å away", "such_places_per_nm2": 0.79, "r²SCAN": {"site_without_the_guest": {"neighbours": "1 O at a mean 2.02 Å, 5 Ru at a mean 2.66 Å and 3 Al at a mean 2.79 Å", "Voronoi_volume_A3": 14.8}, "guest_off_that_site_A": 1.58, "guest_to_neighbours_A": {"Al": [2.24], "Ru": [2.41], "O": [2.78, 2.88, 2.91, 3.09, 3.16, 3.17], "Si": [3.03, 3.4, 3.66, 3.68]}, "guest_Voronoi_volume_A3": 19.7, "largest_move_of_the_host_A": 0.93, "guest_Bader_charge_e": -0.72, "segregation_energy_eV": -3.89}}, {"form": "off its site, 0.6 Å from the plane, with one Ru site (the tightest) left empty 2.0 Å away", "such_places_per_nm2": 0.79, "r²SCAN": {"site_without_the_guest": {"neighbours": "7 Al at a mean 2.60 Å and 6 Ru at a mean 2.94 Å", "Voronoi_volume_A3": 13.6}, "guest_off_that_site_A": 1.99, "guest_to_neighbours_A": {"Al": [2.4], "Ru": [2.48, 2.61], "O": [2.99, 2.99, 3.03, 3.13, 3.39, 3.5]}, "guest_Voronoi_volume_A3": 19.8, "largest_move_of_the_host_A": 2.02, "guest_Bader_charge_e": -0.72, "segregation_energy_eV": -2.39}}], "lowest_form": {"segregation_energy_eV": {"r²SCAN": -4.7, "PBEsol": -4.41, "RPBE": -4.42}, "agreement": "The methods agree on the sign. In r²SCAN, PBEsol and RPBE the interface binds the guest. They span 0.29 eV, or 6% of the largest."}, "cohesion": {"method": "The cell is parted between its two materials by 13 Å of vacuum, with a dipole correction, and relaxed. The change in the work of separation is the guest's energy on the faces less that in its lowest form at the interface (Rice and Wang's measure), so a positive one strengthens it and a negative one embrittles it. This is ideal brittle parting, with no plasticity, and it matters only as far as the guest gathers there. r²SCAN relaxed 5 of the potential's forms on the faces. The two materials stay joined at the cell's second interface.", "lab_check": "This sort missed its lab check, of the sign of a guest's effect on adhesion. With the guest in the lowest form that counted on either face, r²SCAN (in some cases r²SCAN+rVV10) had the right sign in 12 of 13 cases where it lowers a measured adhesion, and in 6 of 11 where it raises one (3 of 11 before we found values on oxides' faces unsound, and stopped counting them). With the guest kept on the wire's face those were 9 of 13 and 9 of 11. Most of the measurements are loose, and a bare face can be far more reactive than a real one.", "doubts": ["The bare oxygen-rich face is far more reactive than a real one, and the lowest way of pairing its oxygens wasn't searched for.", "Some of these results are doubtful; see the notes after them."], "with_the_guest_on_the_face_of_the_wire": {"form": "1.9 Å beyond the outermost plane of the face of RuAl, with one Ru site left empty 3.0 Å away", "r²SCAN": {"site_without_the_guest": {"neighbours": "4 Ru at a mean 2.53 Å and 4 Al at a mean 2.92 Å"}, "guest_off_that_site_A": 3.04, "guest_to_neighbours_A": {"Al": [2.21], "Ru": [2.52]}, "largest_move_of_the_host_A": 0.17, "guest_Bader_charge_e": -0.78, "change_in_work_function_eV": 0.01, "segregation_energy_eV": -5.45}}, "with_the_guest_on_the_face_of_the_other_material": "No value is given. That parting may be the easier one.", "notes_on_the_results": {"doubts": ["In r²SCAN, PBEsol and RPBE, on the faces, the cell without the guest is magnetic, and the guest can change its moments.", "The clean RuAl parts more easily within itself, so this isn't where the joint would break, and its own atoms may also gain by staying on the other face.", "So its faces are metastable, and the value of a guest that disturbs them is unsure by up to about 2.1 eV."]}}, "structure": {"about": "The lowest form at the interface, relaxed in r²SCAN, in Å, from the guest outwards. The interface is normal to z.", "cell": [[0.0, 8.436, 0.0], [-14.914, 0.0, 0.0], [-0.378, -0.368, 24.604]], "atoms": "Cl 0.00 0.00 0.00; Ru 0.33 2.09 -1.10; Ru 0.51 -2.21 -0.87; Al 0.50 0.02 -2.79; O 1.90 0.73 2.07; O -2.72 0.99 0.47; O -1.66 -1.05 2.22; O 2.43 -1.59 0.63; O -0.90 2.87 0.55; Si -2.88 -0.25 1.45; Si 2.96 -0.31 1.46; Al -2.41 2.48 -0.40; Ru -1.09 -2.15 -2.64; Ru -1.24 2.09 -2.85; Al 3.38 -1.38 -0.88; O 0.85 -3.62 0.56; O 3.86 0.27 0.20; Al -2.64 -0.11 -2.87; O -3.63 -1.42 0.51; Al -2.90 -2.69 -0.70; Si -1.08 -2.24 3.16; Si 1.63 1.84 3.21; Ru 1.89 -2.07 -2.93; O 0.94 3.12 2.52; Ru 2.04 2.12 -2.91; Si -0.07 3.87 1.50; O 0.42 -1.96 3.71; O -1.09 -3.61 2.30; Ru 3.40 0.13 -2.93; O 0.61 1.30 4.36; O -1.85 1.94 3.74; O -3.76 0.39 2.66; Ru 1.93 4.10 -1.00; Al 4.27 1.75 -0.65; O 3.93 -0.77 2.66; Ru -1.06 0.02 -4.88; Si -3.42 1.80 3.39; Al 0.35 4.20 -2.95; Al -5.04 -1.09 -0.71; Ru -3.94 2.09 -2.74; Si -0.85 1.63 4.97; Ru 1.92 -0.01 -4.97; O -3.28 4.19 0.25; O 4.53 2.83 0.75; O 3.05 2.18 3.89; Ru -4.21 -2.11 -2.76; Al 0.39 -2.10 -5.02; Al 0.42 2.11 -5.04; O -2.00 -2.51 4.46; O -3.85 3.09 2.54; Si 1.49 -2.40 4.86; Al -2.63 -4.17 -3.02; Si 4.20 -2.23 3.30; O 2.95 -2.65 4.23; O 4.36 -3.37 2.17; O -5.93 0.24 0.16; O -1.38 0.34 5.78; Ru 4.84 -2.13 -2.78; Al -2.58 -2.10 -4.98; Ru 4.28 -4.14 -0.99; Al -5.68 1.88 -0.87; Si -4.56 3.83 1.29; Al -2.61 2.11 -5.10; Ru 5.07 2.18 -2.91; O -4.47 -1.94 3.92; O 1.59 -1.21 5.96; Al 3.41 4.25 -3.20; O -5.58 2.91 0.51; Al -5.57 0.13 -3.06; Ru -4.05 0.00 -5.00; Al 3.43 -2.11 -5.06; Al 3.46 2.12 -5.11; O -5.35 -3.31 1.87; Si -3.47 -2.37 5.10; Ru -1.09 4.21 -4.99; O -4.25 1.77 4.77; Si 4.19 1.66 4.92; O -0.81 2.89 5.98; O 3.75 0.26 5.63; O 6.70 -1.05 0.47; O 1.08 -3.79 5.59; Ru 1.88 4.22 -5.05; Al 6.45 -2.22 -0.78; Si 5.37 4.04 1.45; O -6.40 -0.99 2.42; Al 6.33 -0.08 -2.85; Si -5.78 -2.32 3.08; Ru 4.92 0.01 -4.99; Al 0.38 0.00 -7.10; O 5.61 1.48 4.14; O 6.12 -3.68 0.20; O 5.56 -2.06 4.12; Si 2.66 -0.28 6.71; O -3.44 -1.26 6.26; Si -7.15 -0.18 1.25; Si -2.40 -0.20 6.91; O 7.06 1.10 1.91; Ru -1.08 -2.11 -7.10; Al -5.56 4.11 -2.88; Al -2.54 0.00 -7.07; Ru -1.07 2.11 -7.13; Ru 1.90 2.09 -7.12; Ru 1.90 -2.09 -7.13; O 1.92 0.98 7.38; O 6.37 3.50 2.59; Ru -4.09 4.22 -5.00; Ru -6.91 -2.07 -2.77; Al -5.56 2.11 -4.97; Si 6.78 2.05 3.18; Al -5.56 -2.09 -5.07; Si 0.14 3.98 6.72; Al 3.41 0.00 -7.10; O -3.99 -3.77 5.73; O 4.31 2.78 6.08; Si -5.79 1.81 5.21; Ru -7.21 2.11 -2.87; O -0.75 -3.27 7.36; O -6.76 2.24 4.00; Al 6.43 -4.10 -2.95; Ru 4.94 4.24 -5.08; O -3.26 1.00 7.56; Al 0.41 4.22 -7.13; O -1.57 -0.90 8.10; Al 6.41 -2.10 -4.96; O -6.21 0.34 5.71; Ru -4.05 -2.10 -7.12; Al 6.39 2.13 -5.14; Ru -4.08 2.11 -7.14; O -6.85 -2.94 4.12; O 0.95 3.28 7.92; Al -2.57 4.22 -7.11; O 3.34 -1.10 7.92; Ru -7.08 0.01 -5.00; Si 6.75 -2.65 5.02; Ru 4.90 -2.09 -7.12; Ru 4.90 2.11 -7.19; Si 1.52 1.93 8.61; Al 3.39 4.23 -7.16; Si -0.98 -2.31 8.64; Al -5.57 0.00 -7.08; O -5.87 2.88 6.41; O 4.38 -3.35 7.37; Ru -1.07 0.01 -9.20; Si -4.87 4.04 6.93; O 6.31 -4.05 5.68; Si 5.25 3.87 6.78; Ru 1.94 -0.01 -9.21; Al 0.39 -2.09 -9.25; Al 0.44 2.11 -9.25; O 7.02 -1.58 6.20; Si -3.37 2.11 8.70; Al 6.39 0.01 -7.15; O -3.87 3.49 8.06; Ru -7.02 4.23 -5.00; O 0.48 1.15 9.60; O 0.32 -2.02 9.56; Al -2.53 -2.11 -9.22; Si 4.05 -2.37 8.60; Al -2.57 2.12 -9.24; Si -7.15 -0.31 6.84; Al -5.55 4.23 -7.12; Ru -4.06 0.00 -9.17; O 6.74 0.81 7.38; Al 3.36 2.13 -9.26; Al 3.43 -2.12 -9.26; O -2.06 2.26 9.64; O -5.81 -3.28 7.61; Ru -1.05 4.22 -9.24; Ru -7.02 2.12 -7.15; Ru -7.05 -2.10 -7.13; O -6.25 -0.77 8.10; O -2.08 -3.04 9.59; O 2.73 2.36 9.63; Ru 1.89 4.24 -9.24; Ru 4.87 0.02 -9.24; Al 6.41 4.23 -7.14; O 6.05 3.24 8.01; O 3.16 -3.14 9.74; Si -5.94 -2.19 8.76; Ru -4.05 4.23 -9.22; O -4.42 1.64 9.90; Al -5.55 -2.11 -9.24; Si 6.57 1.85 8.61; Al -5.55 2.12 -9.25; O 5.32 -1.82 9.45; O -4.65 -2.12 9.77; Ru 1.23 -0.36 11.06; O 5.51 1.26 9.69; Al 0.52 0.03 -11.23; Ru 4.91 4.22 -9.24; Al 0.02 1.92 11.19; Al 6.35 -2.10 -9.24; Al 6.42 2.11 -9.29; Al -2.65 0.05 -11.22; Al 0.18 -2.76 11.21; Ru -1.45 -0.51 11.45; Ru -7.04 0.00 -9.23; Ru -1.06 2.09 -11.37; Al -3.13 -2.49 10.96; Al 3.04 1.48 11.20; Al -2.86 1.61 11.24; Ru 1.90 -2.11 -11.36; Ru -1.09 -2.03 -11.49; Ru 1.92 2.12 -11.41; Al 2.96 -2.19 11.28; Al 3.40 0.00 -11.38; Ru 1.78 3.80 11.12; Ru -1.59 3.86 11.14; O -7.00 2.21 9.47; Ru 4.72 -0.38 11.08; Ru -4.44 -0.36 11.27; Al 0.42 4.21 -11.39; Ru -4.00 -2.14 -11.34; Al -2.49 4.22 -11.28; Ru -4.09 2.17 -11.40; Ru -7.05 4.23 -9.23; O -7.09 -2.58 9.88; Al -5.49 -0.02 -11.25; Al 3.38 4.23 -11.29; Ru 4.86 2.12 -11.37; Al -6.00 1.67 10.90; Ru 4.92 -2.13 -11.44; Ru 4.43 3.94 11.24; Ru -4.47 3.74 11.36; Al 6.10 -2.57 10.94; Al 5.93 1.90 11.32; Al 6.32 0.02 -11.29; Al -5.88 -2.52 11.37; Al -5.61 4.26 -11.27; Ru -7.08 -2.08 -11.36; Ru -7.39 -0.40 11.36; Ru -6.99 2.07 -11.43; Al 6.41 4.21 -11.35; Ru -7.34 3.83 11.17"}, "notes_on_the_results": {"doubts": ["The clean interface is only metastable. ", "A form at the interface that relaxed about 0.6 eV lower isn't counted, since in it the guest and another defect lie apart.", "In r²SCAN and RPBE, at the interface, the cell without the guest is magnetic, which may be an artefact."]}, "run_times": ["relaxations with the learned potential PET-MAD, which propose the guest's sites, 3 runs (128 to 234 atoms): 47 to 1,851 s each on 16 vCPUs (AMD EPYC, Intel Xeon).", "r²SCAN relaxation, 2 runs (128 atoms): 159 to 440 s each on 8 vCPUs (AMD EPYC, Intel Xeon).", "r²SCAN single point, with a search for lower electronic states, in the DFT code, 10 runs (128 to 234 atoms): 33 to 362 s each on one H100.", "r²SCAN single point, with a search for lower electronic states, in the DFT code (128 atoms): 344 s on 16 vCPUs (AMD EPYC).", "PBEsol stresses of the perfect crystal, for its lattice, in the DFT code (2 atoms): 5 s on 16 vCPUs (AMD EPYC).", "PBEsol single point, with a search for lower electronic states, in the DFT code (128 atoms): 154 s on 16 vCPUs (Intel Xeon).", "PBEsol single point, with a search for lower electronic states, in the DFT code, 4 runs (128 to 234 atoms): 25 to 109 s each on one H200.", "RPBE stresses of the perfect crystal, for its lattice, in the DFT code (2 atoms): 5 s on 16 vCPUs (AMD EPYC).", "RPBE single point, with a search for lower electronic states, in the DFT code (128 atoms): 185 s on 16 vCPUs (AMD EPYC).", "RPBE single point, with a search for lower electronic states, in the DFT code, 4 runs (128 to 234 atoms): 24 to 158 s each on one H200.", "r²SCAN relaxation, 16 runs (234 atoms): 340 to 1,461 s each on 16 vCPUs (AMD EPYC, Intel Xeon).", "r²SCAN single point, with a search for lower electronic states, in the DFT code, 5 runs (234 atoms): 199 to 313 s each on one H200.", "r²SCAN relaxation, 7 runs (234 atoms): 22 to 110 s each on one H100.", "PBEsol single point, with a search for lower electronic states, in the DFT code, 2 runs (234 atoms): 42 to 124 s each on one H100.", "RPBE single point, with a search for lower electronic states, in the DFT code, 2 runs (234 atoms): 59 to 216 s each on one H100.", "r²SCAN relaxation, 7 runs (234 atoms): 49 to 74 s each on one H200."]}